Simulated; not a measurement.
{"step": "Ru(CH3C(O)CC(CH3)O)(acac)2* → Ru(acac)2* + CH3C(O)CC(CH3)O*", "abbreviations": {"acac": "acetylacetonate, C5H7O2"}, "face": "CsCl-type RuSi(110)", "about": "Part of a network of reactions for the thermal atomic layer deposition of RuSi on itself. The slab was cut from the crystal at rev-vdW-DF2's lattice (a = 2.931 Å), and is 6.3 Å thick, with its lowest 50% of atoms held and Ru and Si outermost. In rev-vdW-DF2 it had the lowest surface energy of 8 endings of 5 low-index faces that aren't polar, each in its smallest cell, at chemical potentials midway between those of the film's equilibria with its two neighbouring solids. In rev-vdW-DF2's tests of this slab with Cl, CO and an adatom, a finer k-mesh than the energies' moved an energy of adsorption by up to 0.03 eV (1.5%), a wider cell (where the site was the same) by 0.02 eV (1.1%), and more held layers by 0.04 eV (2.2%), where the percentages are of those energies' mean size. The film is taken to be this form of the crystal, though it may grow in another, or be amorphous.", "method": "Plane-wave PAW DFT in our DFT code. rev-vdW-DF2 made the structures and vibrations, from starts that learned potentials proposed, and r²SCAN+rVV10, optB88-vdW and RPBE are single points on those structures. optB88-vdW is close kin to rev-vdW-DF2, so their agreement shows little, and RPBE has no dispersion, so it binds large fragments too weakly. A star marks what is adsorbed. Each fragment is alone in its cell on a clean face, where a film that grows is crowded and rough. Energies are electronic, with no zero-point energy unless they say so. The slab is Ru56Si56, with its lowest 56 atoms held, in a cell of 1.70 nm² by 27.5 Å, with a dipole correction. Its k-mesh is 2×2 shifted for structures and 3×3 for energies, which are extrapolated from a Gaussian smearing of 0.2 eV. Each energy had a search for lower electronic states. rev-vdW-DF2's also tested for a magnet, and the other methods have spin only where it found one. Wavenumbers are with the slab held still, so by the reduced mass the stretch of a bond to one of its atoms is too low, by up to about half where that atom is much the lighter. Reactants and products are each at their lowest found, and apart, from runs that aren't among those timed here. Atoms count as bonded within 1.22 times the sum of their covalent radii plus 0.1 Å, and hollows of different stacking aren't told apart.", "search": "The learned potential PET-MAD began 32 scans, and refined the lowest, which it also tried at 24 other places. Another learned potential climbed from 32 copies of the lowest tops. DFT tried 1 of the lowest paths, and a lower one may exist. Moves between sites and conformers are taken to be faster than the step. One calculator jumped between all these structures, which is the likely cause of any warning on its trajectory's energy.", "known_errors": ["Against 15 barriers of small molecules on Ru, Rh, Ir and NiAl, derived from measurements (three are those of functionals that match molecular beams, one of them RPBE), the mean absolute error was 0.41 eV (46% of the mean size) in rev-vdW-DF2, 0.50 (55%) in r²SCAN+rVV10, 0.35 (39%) in optB88-vdW and 0.16 (18%) in RPBE. On average rev-vdW-DF2 put the 7 from the gas 0.56 eV (77%) too low, the 5 splittings on the surface 0.29 eV (31%) too low and the 3 recombinations 0.28 eV (22%) too high. In rev-vdW-DF2, 29 differences between them of over 0.2 eV (0.87 on average) were 58% off, and 86% had the right sign. So rev-vdW-DF2 missed our pass mark (0.2 eV and 25%, with differences under 50% off and 85% right in sign). RPBE met it. Trends between faces are barely tested. No measured case had a halogen, a precursor or a large ligand, or was on Mo or a silicide.", "In all 26 whole reactions that were checked against tabulated enthalpies (of metal halides, carbonyls and RuO₄), all four methods put the way from the gaseous precursor to the film too far uphill, by a mean 1.6 to 1.9 eV a molecule (47% to 57% of the mean size). Their spread doesn't show this error, and how it's shared among the steps is unknown.", "A random 162 steps were searched again on PET-MAD alone, about three times as hard and from another seed. In rev-vdW-DF2 its top was over 0.1 eV lower (about 14% of a typical barrier) in 24, and that much higher in 11. Only 10 of the lower ones were converged saddles that lead to the products, and those were at most 0.5 eV lower.", "As a test of the program alone, VASP made r²SCAN+rVV10 single points on the same structures for 1099 steps of smaller fragments without spin. Its barriers differed from our DFT code's by a mean 0.004 eV (0.6% of their mean size), and by at most 0.03."], "outcome": "The top is a saddle that was converged on DFT's forces, with a negative curvature along its mode. DFT relaxations from its two sides gave the structures before and after it. Those could stop at 0.05 eV/Å, so either may be a shelf and no true minimum.", "top_above_the_reactants_eV": {"rev-vdW-DF2": 0.47, "r²SCAN+rVV10": 0.41, "optB88-vdW": 0.44, "RPBE": 0.36, "range": "0.11 eV, 26% of their mean size (0.06 eV without RPBE)"}, "reaction_energy_eV": {"rev-vdW-DF2": -0.34, "r²SCAN+rVV10": -0.25, "optB88-vdW": -0.27, "RPBE": -0.34, "range": "0.09 eV, 30% of their mean size (0.09 eV without RPBE)", "signs": "agree"}, "rates": {"about": "By transition-state theory, at kT/h over the highest in free energy of the top and the two sides, with no tunnelling, diffusion or count of equivalent paths. Where two fragments meet, a constant is per site, and is to be multiplied by both coverages. The adsorbate's atoms vibrate harmonically on a rigid slab, with imaginary modes and those under 50 cm⁻¹ raised to that, which understates the entropy of what is loosely bound.", "°C": [200, 300, 400], "forward": {"rev-vdW-DF2_zero_point_change_to_the_top_eV": -0.03, "rev-vdW-DF2_prefactor_over_the_top_at_300_°C_per_s": "4.9e+12", "log10_rate_constant_per_s": {"rev-vdW-DF2": [7.9, 8.8, 9.4], "r²SCAN+rVV10": [8.6, 9.3, 9.8], "optB88-vdW": [8.3, 9.1, 9.7], "RPBE": [9.1, 9.8, 10.3], "range": [1.2, 1.0, 0.9], "range_without_RPBE": [0.7, 0.5, 0.4]}}, "backward": {"rev-vdW-DF2_zero_point_change_to_the_top_eV": 0.0, "rev-vdW-DF2_prefactor_over_the_top_at_300_°C_per_s": "3.9e+12", "log10_rate_constant_per_s": {"rev-vdW-DF2": [3.9, 5.4, 6.5], "r²SCAN+rVV10": [5.5, 6.8, 7.7], "optB88-vdW": [5.0, 6.4, 7.3], "RPBE": [5.1, 6.4, 7.4], "range": [1.6, 1.4, 1.2], "range_without_RPBE": [1.6, 1.4, 1.2]}}}, "in_rev-vdW-DF2": {"apart": {"Ru(CH3C(O)CC(CH3)O)(acac)2*": "Ru to 1 Ru and 2 Si; C to 1 Ru (×2); O to 1 Si (×2)", "Ru(acac)2*": "Ru to 2 Ru and 2 Si; C to 1 Ru (×2)", "CH3C(O)CC(CH3)O*": "O to 1 Si (×2); C to 1 Ru"}, "along_the_path": {"before": {"eV_against_the_top_on_the_structures_mesh": -0.45, "parting_Ru1–O42_Å": 2.16, "bonded": "Ru to 1 Ru and 2 Si; C to 1 Ru (×2); O to 1 Si (×2)"}, "top": {"eV_against_the_top_on_the_structures_mesh": 0.0, "parting_Ru1–O42_Å": 2.63, "bonded": "Ru to 2 Ru and 2 Si; O to 1 Ru (×2); C to 1 Ru (×2); O to 1 Si (×2)"}, "after": {"eV_against_the_top_on_the_structures_mesh": -0.42, "parting_Ru1–O42_Å": 3.15, "bonded": "Ru to 2 Ru and 2 Si; O to 1 Ru (×2); C to 1 Ru (×2); O to 1 Si (×2)"}}, "at_the_top": {"bonds_to_the_slab_Å": {"Ru1–Si(s)": [2.4, 2.61], "Ru1–Ru(s)": [2.87, 2.97], "O7–Ru(s)": [2.29], "O21–Ru(s)": [2.34], "C22–Ru(s)": [2.39], "O35–Si(s)": [1.78], "C36–Ru(s)": [2.15], "O42–Si(s)": [1.81]}, "own_bonds_Å": {"C2–C6": 1.5, "Ru1–O7": 2.04, "C6–O7": 1.3, "C6–C8": 1.4, "C8–C10": 1.41, "C10–C11": 1.51, "Ru1–O15": 2.12, "C10–O15": 1.27, "C16–C20": 1.5, "Ru1–O21": 2.05, "C20–O21": 1.3, "C20–C22": 1.44, "C22–C24": 1.45, "C24–C25": 1.51, "Ru1–O29": 2.15, "C24–O29": 1.26, "C30–C34": 1.5, "C34–O35": 1.31, "C34–C36": 1.41, "C36–C37": 1.4, "C37–C38": 1.5, "C37–O42": 1.32}, "bader_charge_e": -1.74, "bader_charges_e": {"Ru1": 0.75, "C2": 0.01, "C6": 0.69, "O7": -1.1, "C8": -0.05, "C10": 0.77, "C11": 0.01, "O15": -1.09, "C16": 0.01, "C20": 0.7, "O21": -1.09, "C22": -0.13, "C24": 0.81, "C25": 0.0, "O29": -1.08, "C30": 0.03, "C34": 0.64, "O35": -1.32, "C36": -0.18, "C37": 0.62, "C38": 0.03, "O42": -1.29}, "work_function_eV": {"clean": 5.13, "with_it": 3.54}, "d_band_centre_of_the_bonded_atoms_when_clean_eV": -1.32, "moment_of_the_cell_μB": 0.76, "largest_move_of_a_slab_atom_Å": 0.62, "wavenumbers_cm-1": "73i 17 56 59 62 67 71 78 87 94 117 127 134 140 142 146 153 162 174 182 185 194 206 215 221 227 238 246 257 263 266 283 287 294 307 316 401 413 417 429 438 491 523 532 556 573 577 591 593 626 630 651 662 667 766 825 843 900 910 917 932 943 969 988 992 993 996 1001 1002 1005 1007 1010 1013 1014 1174 1191 1212 1233 1250 1286 1335 1336 1337 1339 1341 1343 1351 1357 1373 1394 1396 1410 1411 1415 1420 1421 1423 1428 1429 1432 1435 1441 1457 1503 1508 1530 2919 2929 2930 2940 2945 2952 2978 2982 2995 3000 3008 3012 3026 3032 3039 3048 3050 3056 3062 3102", "structure_Å": "Ru1 0.00 0.00 2.00; C2 -2.81 3.07 3.26; H3 -3.72 2.75 2.72; H4 -3.11 3.43 4.26; H5 -2.39 3.91 2.68; C6 -1.84 1.94 3.36; O7 -1.34 1.52 2.24; C8 -1.53 1.41 4.62; H9 -1.99 1.92 5.47; C10 -0.71 0.31 4.92; C11 -0.54 -0.08 6.37; H12 0.33 -0.73 6.48; H13 -1.43 -0.62 6.72; H14 -0.42 0.81 7.01; O15 -0.10 -0.43 4.08; C16 3.18 -2.67 3.06; H17 3.01 -2.63 4.15; H18 2.73 -3.60 2.68; H19 4.26 -2.68 2.88; C20 2.51 -1.46 2.47; O21 1.26 -1.61 2.20; C22 3.25 -0.23 2.37; H23 4.30 -0.34 2.64; C24 2.70 1.06 2.76; C25 3.66 2.08 3.30; H26 4.67 1.96 2.88; H27 3.72 1.96 4.39; H28 3.30 3.10 3.08; O29 1.48 1.36 2.77; C30 -0.87 -5.08 4.24; H31 -0.51 -4.13 4.65; H32 -0.06 -5.82 4.28; H33 -1.68 -5.46 4.89; C34 -1.33 -4.97 2.82; O35 -1.28 -6.14 2.21; C36 -1.64 -3.79 2.13; C37 -2.07 -2.66 2.85; C38 -2.61 -2.63 4.25; H39 -1.81 -2.39 4.97; H40 -3.07 -3.58 4.54; H41 -3.36 -1.83 4.32; O42 -2.16 -1.48 2.27; Si(s) 1.02 0.68 -0.06; Si(s) -1.72 -1.30 0.52; Ru(s) -1.44 1.41 -0.05; Ru(s) 0.88 -1.91 -0.09; Ru(s) 3.37 -0.30 -0.02; Si(s) -1.45 -6.23 0.44; Ru(s) -1.50 -3.72 -0.02"}}, "notes": ["Whatever has over nine atoms other than H is in a wider cell than the rest. Each energy is taken against its own cell's clean slab."], "run_times": ["a search for a fragment's poses with the learned potential PET-MAD (154 atoms): 2,372 s on 16 vCPUs (AMD EPYC).", "a search for a step's saddles with the learned potential PET-MAD (154 atoms): 2,600 s on 16 vCPUs (AMD EPYC).", "rev-vdW-DF2 search for a saddle and its ends in our DFT code, with the learned potential PET-MAD choosing the steps (154 atoms): 1,602 s on 16 vCPUs (AMD EPYC).", "rev-vdW-DF2 relaxation of a slab in our DFT code (112 atoms): 51 s on 16 vCPUs (AMD EPYC).", "rev-vdW-DF2 single point on a slab in our DFT code, with a search for lower electronic states, 2 runs (112 atoms): 35 to 478 s each on 16 vCPUs (AMD EPYC).", "r²SCAN+rVV10 single point on a slab in our DFT code, with a search for lower electronic states (112 atoms): 280 s on 16 vCPUs (AMD EPYC).", "optB88-vdW single point on a slab in our DFT code, with a search for lower electronic states (112 atoms): 97 s on 16 vCPUs (AMD EPYC).", "RPBE single point on a slab in our DFT code, with a search for lower electronic states (112 atoms): 56 s on 16 vCPUs (AMD EPYC).", "searches for saddles and their ends with a learned potential, and not DFT (154 atoms): 31 s on one shared H100.", "rev-vdW-DF2 single point on a slab in our DFT code, with a search for lower electronic states (154 atoms): 637 s on 32 vCPUs (Intel Xeon).", "r²SCAN+rVV10 single point on a slab in our DFT code, with a search for lower electronic states (154 atoms): 975 s on 32 vCPUs (Intel Xeon).", "optB88-vdW single point on a slab in our DFT code, with a search for lower electronic states (154 atoms): 801 s on 32 vCPUs (Intel Xeon).", "RPBE single point on a slab in our DFT code, with a search for lower electronic states (154 atoms): 382 s on 32 vCPUs (AMD EPYC).", "rev-vdW-DF2 force constants of an adsorbate by finite differences in our DFT code, 7 runs (154 atoms): 1,889 to 4,274 s each on 16 vCPUs (AMD EPYC, Intel Xeon)."]}